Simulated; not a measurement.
{"property": "binding energies and charge levels of a defect pair", "host": "4H-SiC", "formula": "SiC", "space_group": "P6_3mc", "defect": "B on a site of C next to an interstitial H", "symbol": "B_C–H_i", "method": "The defects' values and the gaps are calculated by DFT, and not measured. The main ones are the hybrid HSE06's, with r²SCAN's beside them where those were obtained. The program is the DFT code, a plane-wave PAW code, at 420 eV, with one mean-value k-point in each supercell. In every functional the cell is held at r²SCAN's lattice, and the host's sites and the distances between them are r²SCAN's. At each charge r²SCAN relaxed many starts in the small cell (sites, bonds made or broken, spins and random moves), and the best of those in the main cell. HSE06 then relaxed the best few at the charges that might be stable, with further starts where a carrier might settle on one atom. In the main cell the lowest states' energies add r²SCAN's change from that k-point to a 2×2×2 mesh. Charged cells have Kumagai and Oba's correction (Phys. Rev. B 89, 195205), by our own code, with the static permittivity. Band edges are the perfect crystal's in the same functional, a hybrid's from a coarse mesh plus r²SCAN's change to a fine one, and they aren't shifted to the measured gap. As a check of the size, r²SCAN's lowest structures were relaxed again in the large cell. There is no spin–orbit coupling, dispersion term or vibrational energy. Each run's spin is collinear and fixed. Open shells with no net spin were tried only on dangling bonds in a covalent crystal, or where some moments had turned over by themselves. Holes on separate anions were mostly tried only with parallel spins, so their net spin is undecided.", "known_error": "Against 60 measured levels of pairs, most of them in Si and none a deep one in an oxide, this method's HSE06 missed by 0.09 eV on average and by at most 0.42, so close levels or spins may be in the wrong order, and 14 of the 60 came out metastable or at or beyond a band's edge. Against 18 measured binding energies HSE06 missed by 0.21 eV on average and by at most 0.74, nearly always binding too strongly. Other functionals' values weren't checked against measurements. Levels in wide-gap oxides and nitrides are probably less sure, since they move with the share of exact exchange. The large cell moved about 95% of r²SCAN's levels and bindings by 0.09 eV or less, though it tends to move a layered host's further. Searching 61 defects again, with three times the random moves, found a lower state in HSE06 for 5 of them, by 0.2 to 0.5 eV, and at 7 of 183 stable charges.", "definitions": "The two parts are nearest neighbours of their kinds of site, and an interstitial lies beside its partner or on an atom beside it. A binding energy is the separate parts' energy less the pair's, so it's positive where they attract. At a fixed charge the parts share it in the cheapest way that their counted states allow, which may leave a hole (h⁺) or an electron (e⁻) to the crystal. At a given Fermi level each has its own stable charge, and electrons come and go at that level. A neutral defect is the lowest of its neutral state and its charged ones with their carriers given to the crystal, at the band's edge or self-trapped. Each charge has the lowest sites, shape and spin that were found for it, so a level may join states on unlike sites. Levels are thermodynamic. Stable charges, structures and unlabelled values are HSE06's. A level at or just beyond an edge is of a localised state, and may lie inside the real gap, above all where HSE06's is too narrow. Another functional's values are for the same charges, from its own valence band, and may lie outside its own gap. They're left out where no such state was obtained in it, or its lowest isn't counted. A state isn't counted if a carrier has over 30% of its weight spread on the far half of the atoms, so shallow, hydrogen-like levels are missing, and such a donor or acceptor shows as charged across the gap. Nor is one in which the host breaks down at an extreme charge, by joining its anions with more holes than the parts bring or by further atoms leaving their sites, though most that have a milder charge's shape do count, as do most pairs with v_O at +2. Such states weren't searched in full. A state's energy is its cell's less the perfect cell's, with its electrons exchanged at the valence band's top and no reservoir for its atoms. Its nearest atoms are in Å from its middle. An atom's moment is the spin in its share of the cell, which can be a neighbour's dangling bond's. A small v is a vacancy.", "notes_with_values_in_HSE06_unless_they_name_another_method": [], "band_gap_eV": {"HSE06": 3.14, "r2SCAN": 2.6}, "binding_energies": {"at_fixed_charge": [{"reaction": "B_C(-1) + H_i(+1) → B_C–H_i(0)", "binding_eV": {"HSE06": 1.67, "r2SCAN": 1.69, "r2SCAN_in_the_large_cell": 1.69}}, {"reaction": "B_C(-1) + H_i(-1) → B_C–H_i(-2)", "binding_eV": {"HSE06": -0.53, "r2SCAN": -0.53, "r2SCAN_in_the_large_cell": -0.52}}], "by_fermi_level_in_HSE06": [{"fermi_level": "the valence band's top", "reaction": "B_C(+1) + H_i(+1) + 2 e⁻ → B_C–H_i(0)", "binding_eV": {"HSE06": 0.98}}, {"fermi_level": "mid-gap", "reaction": "B_C(-1) + H_i(+1) → B_C–H_i(0)", "binding_eV": {"HSE06": 1.67}}, {"fermi_level": "the conduction band's bottom", "reaction": "B_C(-1) + H_i(-1) → B_C–H_i(-2)", "binding_eV": {"HSE06": -0.53}}], "between_neutral_defects_in_HSE06": {"binding_eV": {"HSE06": 3.41}, "with_their_carriers_in_the_crystal": []}}, "stable_charges_in_HSE06": [0, -2], "charge_transition_levels": [{"transition": "(0/-2)", "above_valence_band_eV": {"HSE06": 2.87, "r2SCAN": 2.45, "r2SCAN_in_the_large_cell": 2.44}, "below_conduction_band_in_HSE06_eV": 0.27}], "levels_of_metastable_charges_between": [{"transition": "(-1/-2)", "above_valence_band_eV": {"HSE06": 2.3, "r2SCAN": 1.93}, "below_conduction_band_in_HSE06_eV": 0.85}], "levels_at_or_just_beyond_an_edge_in_HSE06": [{"transition": "(+1/0)", "above_valence_band_eV": {"HSE06": -0.06, "r2SCAN": -0.19}, "below_conduction_band_in_HSE06_eV": 3.2}], "parts_alone": {"B_C": {"stable_charges_in_HSE06": [1, 0, -1], "charge_transition_levels": [{"transition": "(+1/0)", "above_valence_band_eV": {"HSE06": 0.09, "r2SCAN": -0.1, "r2SCAN_in_the_large_cell": -0.04}, "below_conduction_band_in_HSE06_eV": 3.05}, {"transition": "(0/-1)", "above_valence_band_eV": {"HSE06": 0.6, "r2SCAN": 0.34, "r2SCAN_in_the_large_cell": 0.31}, "below_conduction_band_in_HSE06_eV": 2.54}]}, "H_i": {"stable_charges_in_HSE06": [1, -1], "charge_transition_levels": [{"transition": "(+1/-1)", "above_valence_band_eV": {"HSE06": 1.77, "r2SCAN": 1.34, "r2SCAN_in_the_large_cell": 1.34}, "below_conduction_band_in_HSE06_eV": 1.37}], "levels_of_metastable_charges_between": [{"transition": "(+1/0)", "above_valence_band_eV": {"HSE06": 2.34, "r2SCAN": 1.88, "r2SCAN_in_the_large_cell": 1.88}, "below_conduction_band_in_HSE06_eV": 0.8}, {"transition": "(0/-1)", "above_valence_band_eV": {"HSE06": 1.2, "r2SCAN": 0.81, "r2SCAN_in_the_large_cell": 0.8}, "below_conduction_band_in_HSE06_eV": 1.94}]}}, "states": [{"method": "HSE06, with r²SCAN's change to the finer mesh in its energy", "charge": 4, "stable_for_fermi_levels_eV": null, "net_spin_μB": 0, "structure": "One H lies between the sites, with 2 Si at 1.63 to 1.76 Å. One B lies between the sites, with 3 C at 1.74 Å and 3 Si at 2.17 to 2.22 Å. A 4-fold site of C is empty, 0.85 Å from the H and 1.90 Å from the B. Those two atoms are 2.59 Å apart.", "energy_eV": {"HSE06": 83.311}, "of_which_Kumagai_Oba_correction_eV": 2.575}, {"method": "HSE06, with r²SCAN's change to the finer mesh in its energy", "charge": 2, "stable_for_fermi_levels_eV": null, "net_spin_μB": 0, "structure": "One H lies between the sites, with 1 B at 1.18 Å and 2 Si at 1.72 to 1.75 Å. One B lies on a 4-fold site of C, with 1 H at 1.18 Å and 4 Si at 2.01 to 2.05 Å. Those two atoms are 1.18 Å apart.", "energy_eV": {"HSE06": 81.85}, "of_which_Kumagai_Oba_correction_eV": 0.562}, {"method": "HSE06, with r²SCAN's change to the finer mesh in its energy", "charge": 1, "stable_for_fermi_levels_eV": null, "net_spin_μB": 1, "structure": "One H lies between the sites, with 1 B at 1.18 Å and 2 Si at 1.72 to 1.74 Å. One B lies on a 4-fold site of C, with 1 H at 1.18 Å and 4 Si at 1.99 to 2.05 Å. Those two atoms are 1.18 Å apart. Its largest moments, in μB, are 0.25 on B.", "energy_eV": {"HSE06": 81.38}, "of_which_Kumagai_Oba_correction_eV": 0.161}, {"method": "HSE06, with r²SCAN's change to the finer mesh in its energy", "charge": 0, "stable_for_fermi_levels_eV": [0.0, 2.87], "net_spin_μB": 0, "structure": "One H lies between the sites, with 1 B at 1.19 Å and 2 Si at 1.70 Å. One B lies on a 4-fold site of C, with 1 H at 1.19 Å and 4 Si at 1.94 to 2.03 Å. Those two atoms are 1.19 Å apart.", "energy_eV": {"HSE06": 81.325}, "of_which_Kumagai_Oba_correction_eV": 0, "nearest_atoms": ["H -0.42 0.24 -0.34", "B 0.42 -0.24 0.34", "Si 0.48 -0.27 -1.69", "Si -1.21 0.70 1.09", "Si 0.39 -2.08 0.98", "Si 2.00 0.71 0.98", "C -1.11 -1.14 -2.19", "C -2.68 -0.24 0.36", "C 0.43 1.54 -2.19", "C -1.13 2.44 0.36", "Si -2.65 -0.24 -1.54", "Si -1.11 2.42 -1.54"], "next_state_found": {"method": "HSE06, with r²SCAN's change to the finer mesh in its energy", "higher_by_eV": {"HSE06": 0.05}, "net_spin_μB": 0, "structure": "One B lies on a 4-fold site of C, with 1 H at 1.18 Å and 4 Si at 1.94 to 2.02 Å. One H lies between the sites, with 1 B at 1.18 Å and 2 Si at 1.69 to 1.70 Å. Those two atoms are 1.18 Å apart."}}, {"method": "HSE06, with r²SCAN's change to the finer mesh in its energy", "charge": -1, "stable_for_fermi_levels_eV": null, "net_spin_μB": 1, "structure": "One H lies between the sites, with 1 B at 1.31 Å and 2 Si at 1.69 Å. One B lies on a 4-fold site of C, with 1 H at 1.31 Å and 4 Si at 1.93 to 1.99 Å. Those two atoms are 1.31 Å apart. Its largest moments, in μB, are 0.15 on H.", "energy_eV": {"HSE06": 84.767}, "of_which_Kumagai_Oba_correction_eV": 0.147}, {"method": "HSE06, with r²SCAN's change to the finer mesh in its energy", "charge": -2, "stable_for_fermi_levels_eV": [2.87, 3.14], "net_spin_μB": 0, "structure": "One H lies between the sites, with 3 Si at 1.72 to 1.86 Å. One B lies on a 4-fold site of C, with 4 Si at 1.89 to 1.93 Å and 1 H at 2.24 Å. Those two atoms are 2.24 Å apart.", "energy_eV": {"HSE06": 87.062}, "of_which_Kumagai_Oba_correction_eV": 0.651, "nearest_atoms": ["H 0.00 0.92 -0.65", "B 0.00 -0.92 0.65", "Si 1.42 1.71 -1.23", "Si -1.42 1.70 -1.23", "Si 0.00 -0.84 -1.28", "Si 0.00 -2.70 1.27", "Si -1.56 0.00 1.27", "Si 1.55 0.00 1.27", "C 1.57 1.80 0.66", "C -1.57 1.80 0.66", "C 0.00 2.73 -1.95", "C 1.58 -0.03 -1.96", "C -1.59 -0.03 -1.96", "Si 0.00 2.65 1.26"], "next_state_found": {"method": "HSE06, with r²SCAN's change to the finer mesh in its energy", "higher_by_eV": {"HSE06": 0.03}, "net_spin_μB": 0, "structure": "One B lies on a 4-fold site of C, with 4 Si at 1.89 to 1.92 Å and 1 H at 2.28 Å. One H lies between the sites, with 4 Si at 1.73 to 1.90 Å. Those two atoms are 2.28 Å apart."}}], "search": {"charges_tried": [-4, -3, -2, -1, 0, 1, 2, 3, 4], "r2SCAN_relaxations_in_the_small_cell": 552, "r2SCAN_relaxations_in_the_main_cell": 53, "HSE06_relaxations": 24}, "host_crystal": {"lattice": "relaxed in r²SCAN", "primitive_cell_Å": ["3.0775 0.0000 0.0000", "-1.5388 2.6652 0.0000", "0.0000 0.0000 10.0765"], "atoms_Å": ["Si 0.0000 0.0000 10.0762", "Si 0.0000 0.0000 5.0380", "Si 0.0000 1.7768 2.5194", "Si 1.5388 0.8884 7.5577", "C 0.0000 0.0000 1.8885", "C 0.0000 0.0000 6.9268", "C 0.0000 1.7768 4.4143", "C 1.5388 0.8884 9.4526"], "static_permittivity_in_r2SCAN_xx_yy_zz": [9.7, 9.7, 10.4], "supercells": {"small": {"atoms": 96, "nearest_image_Å": 10.7}, "main": {"atoms": 160, "nearest_image_Å": 12.3, "matrix": [[0, 4, 0], [2, -1, -1], [-5, -2, 0]], "k_point": [0.188, 0.145, 0.25]}, "large": {"atoms": 320, "nearest_image_Å": 15.9}}}, "run_times": ["search of many r²SCAN relaxations, four at a time, in the small cell, 13 runs (96 to 97 atoms): 592 to 1,045 s each on 16 vCPUs (AMD EPYC, Intel Xeon).", "r²SCAN relaxation, in the main cell, 54 runs: 28 to 183 s each on 8 vCPUs (AMD EPYC).", "HSE06 band edges, in the primitive cell (8 atoms): 8 s on 32 vCPUs (AMD EPYC).", "r²SCAN band edges, in the primitive cell, 2 runs (8 atoms): 6 to 10 s each on 32 vCPUs (AMD EPYC).", "HSE06 relaxation, in the main cell, 25 runs: 5 to 16 s each on one H100.", "r²SCAN single point, in the main cell on 2×2×2 k-points, 35 runs: 28 to 100 s each on 16 vCPUs (AMD EPYC).", "r²SCAN single point, in the main cell, 15 runs: 21 to 57 s each on 8 vCPUs (AMD EPYC, Intel Xeon).", "r²SCAN relaxation, in the large cell: 31 s on 32 vCPUs (AMD EPYC).", "r²SCAN relaxation, in the large cell, 3 runs: 4 to 8 s each on one H100."]}